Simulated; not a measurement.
{"material": "amorphous Ta₇₃Ti₂₇ oxide", "nominal_atomic_percent": {"O": 70.28, "Ta": 21.69, "Ti": 8.02}, "how_its_cells_were_made": "The learned potential PET-MAD-S 1.6 cooled 6 melts of about 101 atoms (starting temperature 4000 to 4400 K) at 88 to 96 K/ps, with its pressure corrected to DFT's, to 45% of their starting temperature, and then to 300 K in a few ps. VASP, in r²SCAN+rVV10 without spin, then relaxed each glass's atoms and volume at 0 K. Springs kept the hot anions from pairing. So fast a quench leaves more disorder than a real glass has, and the composition may really crystallise or unmix.", "cell": "Number 4 of 6. One cell's values scatter about the glass's.", "atoms_in_the_cell": {"O": 71, "Ta": 22, "Ti": 8}, "structure": {"method": "A learned potential's quench, last relaxed in r²SCAN+rVV10 by our DFT code.", "cubic_cell_side_angstrom": 11.233, "positions_angstrom": {"O": [[6.87, 4.06, 1.88], [5.77, 2.12, 0.54], [11.17, 4.51, 0.52], [0.88, 5.4, 9.19], [5.62, 5.57, 5.37], [2.77, 10.08, 4.33], [6.67, 10.87, 11.07], [5.4, 8.37, 4.46], [7.13, 1.65, 3.16], [6.61, 4.7, 10.61], [9.99, 6.77, 10.32], [9.32, 5.92, 8.08], [8.74, 10.6, 9.93], [8.15, 6.17, 0.64], [0.81, 6.47, 3.83], [10.1, 1.52, 9.86], [1.14, 4.0, 2.98], [6.27, 0.66, 7.76], [1.39, 7.87, 0.09], [0.16, 0.52, 4.78], [1.95, 5.69, 1.23], [3.21, 5.25, 4.27], [11.12, 8.88, 9.27], [0.94, 2.81, 10.29], [4.33, 5.77, 2.14], [3.21, 7.51, 5.31], [2.91, 3.63, 9.24], [0.88, 7.12, 6.97], [3.66, 8.51, 10.46], [8.67, 8.56, 0.55], [7.63, 3.93, 4.72], [5.57, 2.44, 5.8], [1.2, 1.65, 7.5], [7.74, 3.7, 7.43], [3.31, 1.26, 10.69], [9.6, 4.76, 2.82], [1.01, 10.73, 2.39], [5.35, 7.11, 0.24], [9.29, 11.1, 2.23], [8.96, 3.92, 10.05], [3.07, 1.18, 5.52], [5.3, 4.34, 7.77], [1.33, 0.15, 9.67], [4.33, 10.14, 6.85], [3.23, 8.36, 2.12], [2.72, 5.14, 6.87], [3.0, 3.49, 0.69], [6.95, 10.05, 2.19], [10.11, 8.94, 6.19], [0.04, 1.8, 1.39], [9.74, 2.17, 3.62], [3.72, 1.35, 8.04], [10.68, 10.79, 7.74], [7.86, 9.86, 7.67], [3.83, 2.71, 2.82], [10.63, 10.11, 0.24], [0.29, 4.94, 5.89], [3.89, 0.09, 1.94], [10.69, 7.15, 1.73], [7.48, 1.86, 9.69], [10.49, 3.44, 7.95], [7.06, 7.06, 9.4], [5.77, 9.59, 9.06], [8.77, 2.63, 1.01], [3.28, 5.79, 10.32], [5.36, 11.05, 4.78], [6.52, 6.6, 3.0], [8.9, 1.18, 7.14], [8.28, 10.74, 4.83], [1.7, 9.91, 6.78], [4.46, 6.98, 8.23]], "Ta": [[10.98, 5.19, 7.69], [1.77, 6.1, 5.36], [6.87, 11.15, 3.67], [10.75, 8.1, 0.15], [8.32, 3.33, 3.12], [1.72, 4.53, 10.72], [4.87, 6.57, 4.08], [2.91, 4.3, 2.54], [5.29, 7.94, 9.6], [10.79, 0.75, 2.87], [10.8, 10.95, 9.72], [3.79, 5.13, 8.34], [8.37, 5.84, 9.92], [4.82, 0.81, 6.61], [8.81, 2.56, 8.4], [0.28, 8.85, 7.41], [1.5, 0.51, 6.11], [4.05, 1.77, 1.05], [9.03, 10.56, 6.57], [8.31, 10.3, 0.69], [3.19, 7.25, 0.58], [6.47, 5.85, 1.3]], "Ti": [[7.0, 10.99, 9.25], [7.26, 3.05, 11.17], [2.33, 1.74, 9.15], [10.49, 2.82, 0.08], [6.38, 3.96, 6.16], [4.05, 9.25, 5.34], [11.19, 5.47, 2.39], [2.68, 10.1, 2.55]]}}, "density": {"method": "The volume that VASP's r²SCAN+rVV10 gave after the learned potential's quench.", "known_error": "It was 4% from the measured density (root mean square) in 45 oxide glasses and dense films.", "g_per_cm3": 6.44}, "thermal_conductivity": {"method": "Calculated by the harmonic theory of Allen and Feldman, in r²SCAN+rVV10 without spin, by our plane-wave PAW DFT code. That relaxed the cell's atoms again at its volume, to 0.003 eV/Å, and found its force constants by perturbation theory, at 500 eV and Γ. They were interpolated to 4×4×4 wavevectors, with the long-ranged forces of the Born charges. A mode's diffusivity sums its couplings to the others by the heat flux, and we gave that sum's delta function a Gaussian's standard deviation of 1.1 meV, which is four spacings of the lower half of the modes. The modes have Bose–Einstein statistics, and the structure is frozen at every temperature. Anharmonicity, the long free paths of sound waves, any electrons' heat and a film's interfaces are left out.", "known_error": "It usually reads low, and it failed its check on films. For about 55 bulk oxide glasses at room temperature, it gave a median 0.8 of the measured value, and 0.65 to 1.1 for eight in ten. About a quarter of those were measured as diffusivities, which we multiplied by our own heat capacities. For 19 oxide and nitride films the median was 0.8 too, but that range was 0.5 to 1.6, and it predicted the changes between one laboratory's films no better than assuming none. In–Zn and In–Ga–Zn oxides read 0.45 to 0.75, and no oxide of Hf or Zr could be checked. Other temperatures are nearly unchecked, and the cold values can be much lower still, as Si₃N₄'s was at 100 K.", "cautions": ["Some of these results are doubtful; see the notes after them."], "at_300_k_w_per_m_k": 0.66, "along_x_y_and_z_at_300_k_w_per_m_k": [0.692, 0.624, 0.666], "by_temperature_w_per_m_k": {"100 K": 0.348, "150 K": 0.47, "200 K": 0.555, "250 K": 0.616, "300 K": 0.66, "400 K": 0.718, "500 K": 0.752, "600 K": 0.773}, "notes_on_the_results": {"cautions": ["In this cell, some interpolated modes away from Γ are imaginary, and are left out."]}}, "dielectric_response": {"method": "Perturbation theory in r²SCAN+rVV10 by our DFT code, on a shifted 2×2×2 mesh, with the ions' part from the harmonic modes at Γ. One soft mode can dominate that part in a cell.", "known_error": "These weren't themselves checked against measurements. In 356 oxide cells both constants were a median 2% above those of a method in VASP, whose static constant erred by about 25% against measured oxides. That one was 1.6 to 1.8 times too high for five of nine films with much La or Zr, and only 0.4 to 0.6 of the four highest measured constants, those of Nb₂O₅, SrTa₂O₆, LaLuO₃ and a bismuth borate.", "electronic_dielectric_constant": 4.3, "static_dielectric_constant": 18.8, "mean_born_charges_e": {"O": -2.45, "Ta": 5.95, "Ti": 5.39}}, "run_times": ["r²SCAN+rVV10 relaxation, perturbation theory with a field and Allen–Feldman sums in our DFT code (101 atoms): 720 s on 16 vCPUs (AMD EPYC)."]}